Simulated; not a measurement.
{"formula": "Ba2Zn2Al3", "space_group": "C2/m", "property": "plasma frequency and Fermi velocity", "method": {"name": "r²SCAN", "program": "The DFT code and BoltzTraP2 26.3.1", "known_error": "In our tests on 28 metals, its plasma frequencies missed the measured ones by 13% in the median and were mostly too high, most of all in the magnets Fe and FeSn, at 1.7 and 2.6 times the measured."}, "notes": ["BoltzTraP2 interpolated the bands from 2318 irreducible k-points. The sums over the Fermi surface are at 300 K, without spin–orbit coupling. The plasma frequency is Drude's, unscreened. All electrons are taken to have one mean free path λ, which isn't calculated. Correlations that make electrons heavier are left out."], "structure": {"cell": {"a": 12.742, "b": 4.347, "c": 7.185, "beta": 100.79}, "sites": [["Ba", "4i", 0.3221, 0, 0.2697], ["Zn", "4i", 0.4196, 0, 0.8154], ["Al", "2a", 0, 0, 0], ["Al", "4i", 0.0606, 0, 0.3694]], "relaxed_in": "r²SCAN", "starting_structure": "a calculated one from the Alexandria database"}, "values": {"plasma_frequency_eV": 3.3, "rms_fermi_velocity_1e5_m_per_s": 4.45, "resistivity_times_mean_free_path_1e-16_ohm_m2": 22.6, "lowest_plasma_frequency_eV": 1.77, "highest_plasma_frequency_eV": 4.28, "resistivity_times_mean_free_path_along_best_axis_1e-16_ohm_m2": 16.1, "resistivity_times_mean_free_path_along_worst_axis_1e-16_ohm_m2": 53.8}, "ground_state": {"method": "r²SCAN", "program": "dft", "energy_above_hull_meV_per_atom": 63, "magnetic_order": "none"}, "notes_on_the_results": {"notes": ["The plasma frequency is 4.28 eV along b, 3.37 at 4° from the normal to the ab plane and 1.77 at 4° from a, with a root mean square of 3.30. On their own k-mesh, these sums have 0.59 states per eV and atom at the Fermi level.", "The resistivity times λ is 16.1 × 10⁻¹⁶ Ω m² along b, 19.2 at 5° from the normal to the ab plane and 53.8 at 5° from a, with a harmonic mean of 22.6."]}, "run_times": {"this_property": ["r²SCAN single point with band energies, 7 runs (7 atoms, 240 k-points): from 7 s (bands at 320 k-points) to 17 s (bands at 2,318 k-points) on 16 vCPUs (AMD EPYC), summing to 66 s.", "BoltzTraP2, band interpolation and Boltzmann transport, 4 runs (7 atoms, 5 bands): from 3 s (121 irreducible k-points) to 25 s (2,318 irreducible k-points) on 4 vCPUs (AMD EPYC), summing to 36 s.", "Together these used 20 vCPU-minutes."]}}